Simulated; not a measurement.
{"formula": "Ti2FeCoRh2Al2", "space_group": "P-4m2", "property": "magnetic ground state among collinear orders", "method": {"name": "r²SCAN", "program": "dft", "known_error": "On metals of V to Ni other than oxides and halides in our tests, it told rightly whether a magnet has a net moment or is an antiferromagnet in 82 of 96, made strong magnets' net moments 14% too large on average, and gave moments to 13 of 22 that have no magnetic order. Its competing phases and elements may have used any of our builds. Put on one zero, their energies agreed within 0.13 meV per atom in nine of ten, but about one magnetic run in fifty ended in another state."}, "notes": ["The moments are spins alone, and a site's is that within a sphere whose radius is about 0.4 of its atom's shortest bond.", "A label such as Rh1 counts that element's sites, in the structure's order.", "Plain r²SCAN's moments in the antiferromagnetic metals that we tested were about right where the measured ones are large, but 1 to 2 μB too high where those are about 2 μB or less. Plain r²SCAN also gives moments, small or large, to many metals that have no magnetic order."], "caution": "Some of these results are doubtful; see the notes after them.", "values": {"magnetic_order": "antiferromagnetic", "kind_of_order_is_decided_in_this_method": true, "net_moment_μB_per_formula_unit": 0.0, "site_moments_μB": {"Co": [1.33, -1.33], "Rh1": [0.1, -0.1]}, "list_of_orders": [{"order": "the ground state's order (spins opposed in all of the Co–Co pairs at 4.21 Å and none at 5.95 Å)", "energy_meV_per_magnetic_atom": -10.0}, {"order": "parallel spins on Co with Fe opposed", "energy_meV_per_magnetic_atom": 0}, {"order": "spins opposed in all of the Co–Co pairs at 4.21 Å and 1/3 at 5.95 Å", "energy_meV_per_magnetic_atom": 51}, {"order": "spins opposed in none of the Co–Co pairs at 4.21 Å and 1/3 at 5.95 Å", "energy_meV_per_magnetic_atom": 65}]}, "structure": {"cell": {"a": 4.204, "c": 5.951}, "sites": [["Ti", "2g", 0, 0.5, 0.2481], ["Fe", "1a", 0, 0, 0], ["Co", "1c", 0.5, 0.5, 0.5], ["Rh", "1b", 0.5, 0.5, 0], ["Rh", "1d", 0, 0, 0.5], ["Al", "2g", 0, 0.5, 0.7492]], "relaxed_in": "r²SCAN", "starting_structure": "a calculated one from the Open Quantum Materials Database"}, "ground_state": {"method": "r²SCAN", "program": "dft", "energy_above_hull_meV_per_atom": 0}, "notes_on_the_results": {"notes": ["By their coarse meshes of k-points, the list's energies can be several meV off.", "Spins are opposed in all of the Co–Co pairs at 4.20 Å and in none at 5.95 Å. The spins form alternating (110) layers, 3.0 Å apart.", "This is the lowest state found from 15 collinear starts. The list's distances and energies, per Co, are from rougher runs with fewer k-points, on the structure relaxed from parallel spins. With the two compared states relaxed and with the full k-points, this state lies 11.7 meV per Co below the state whose large Co spins are parallel. The list leaves out further states, from +134 up."]}}